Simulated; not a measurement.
{"formula": "V5CrMn4", "space_group": "P4/mmm", "property": "magnetic ordering temperature, exchange couplings and magnons", "method": {"name": "r²SCAN linear response, with a classical Monte Carlo", "program": "The DFT code and UppASD 6.0.2"}, "notes": ["The spins are turned slightly, with all the electrons free to relax, and the energy is mapped on E = −Σ J e·e over pairs of unit vectors, so a positive J favours parallel spins.", "The Curie–Weiss temperature is much rougher than an ordering temperature, and can have the wrong sign where couplings compete.", "A coupling's neighbours are the number of such pairs that an atom of its first site has, on average.", "An element's sites are numbered as they come in the structure.", "The remaining notes are on the crystal's structure and ground state.", "r²SCAN puts the magnetic metals Cr, Fe and Co too low in energy beside many of their compounds, so one that has been made can seem unstable, most of all where that element is among its competing phases.", "r²SCAN can give a metal moments that are too large, or that the real one lacks, and can choose the wrong order.", "r²SCAN's large moments on V made several metals' volumes over 5% too large in our tests."], "caution": "Some of these results are doubtful; see the notes after them.", "structure": {"cell": {"a": 2.962, "c": 14.757}, "sites": [["V", "1a", 0, 0, 0], ["V", "2g", 0, 0, 0.201], ["V", "2g", 0, 0, 0.4013], ["Cr", "1d", 0.5, 0.5, 0.5], ["Mn", "2h", 0.5, 0.5, 0.1002], ["Mn", "2h", 0.5, 0.5, 0.3001]], "relaxed_in": "r²SCAN", "starting_structure": "a calculated one from the Open Quantum Materials Database"}, "values": {"curie_temperature_K": 2530, "mean_field_temperature_K": 3620, "curie_weiss_temperature_K": -7560, "model_keeps_the_order": true, "magnon_bandwidth_meV": 947, "spin_wave_stiffness_meV_Å2": 14300, "exchange_stiffness_pJ_per_m": 54, "mean_spins_with_what_they_induce_μB": {"V1": 2.2, "V2": 2.17, "V3": 1.78, "Cr": 1.88, "Mn1": 2.43, "Mn2": 2.29}, "chief_couplings": [{"pair": "V3–Cr", "distance_Å": 2.55, "neighbours": 4, "spins": "opposed", "J_meV": -132.2}, {"pair": "V2–Mn2", "distance_Å": 2.55, "neighbours": 4, "spins": "opposed", "J_meV": -161.6}, {"pair": "V1–Mn1", "distance_Å": 2.56, "neighbours": 8, "spins": "opposed", "J_meV": -159.4}, {"pair": "V2–Mn1", "distance_Å": 2.57, "neighbours": 4, "spins": "opposed", "J_meV": -156.6}, {"pair": "V3–Mn2", "distance_Å": 2.57, "neighbours": 4, "spins": "opposed", "J_meV": -135.6}, {"pair": "V3–V3", "distance_Å": 2.91, "neighbours": 1, "spins": "parallel", "J_meV": -60.3}, {"pair": "V2–V2", "distance_Å": 2.96, "neighbours": 4, "spins": "parallel", "J_meV": -55.6}]}, "ground_state": {"method": "r²SCAN", "program": "dft", "energy_above_hull_meV_per_atom": 4, "magnetic_order": "ferrimagnetic"}, "notes_on_the_results": {"notes": ["Its ordering temperature is far above any that has been measured, so it is probably much too high.", "In this calculation it is a metal.", "All of one atom's couplings add up to: V1 +1030, V2 +1010, V3 +765, Cr +795, Mn1 +945, Mn2 +881 meV. In such a sum each counts as positive where it favours this order. The model fades them out between 12 and 24 Å, and each sum is of the faded ones, though the chief couplings are given whole. Couplings that aren't listed change these sums markedly. In the model, parallel spins lie 1420 meV per spin above this order, with the structure held.", "In the model this order is stable against every small turn, so no spiral, canting or other order lies lower.", "Couplings that oppose this order cancel 39% of those that favour it. The Monte Carlo's figure is sensitive to errors in that share. In a ferrimagnet the Curie–Weiss temperature describes only the susceptibility far above the transition, and says little about the transition itself.", "The magnons are from linear spin-wave theory without anisotropy. The higher magnons would be broadened by the electrons' spin flips.", "The response is on a k-mesh of 784 points, with a smearing of 0.1 eV.", "A metal's distant couplings converge slowly. In our test on 142 metals of up to 16 atoms, by the force theorem, a k-mesh 1.5 times as fine, with the couplings faded out by 36 Å, changed the mean-field temperature by a median 1%. It changed those stiffnesses and magnon speeds that we would give as values by a median 3%, and one in ten by over 14%, and it reversed the order's stability against small turns in 9 of the metals."]}, "run_times": {"this_property": ["r²SCAN single point (10 atoms, 128 k-points, spin-polarised, light settings): 11 s on 4 vCPUs (AMD EPYC).", "r²SCAN single point with exchange couplings (10 atoms, 784 k-points, spin-polarised): 7.5 min on 8 vCPUs (Intel Xeon).", "UppASD, classical Heisenberg Monte Carlo temperature scan with the model's ground state and spin waves (10 spins and 22,452 couplings per cell, supercells of some thousands of spins): 28 min on 4 vCPUs (AMD EPYC).", "Together these used 2.9 vCPU-hours."]}}